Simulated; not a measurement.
{"formula": "Ag2In2Te3Se", "space_group": "C2", "property": "effective masses", "method": {"name": "r²SCAN+rVV10 without spin–orbit coupling or phonons, as the bare bands' conductivity masses, averaged over each edge's carriers at 300 K", "program": "The DFT code and BoltzTraP2 26.3.1", "known_error": "In our tests against HSE06 with spin–orbit coupling, r²SCAN's mean masses were 8% off for the electrons of 12 semiconductors and 13% off for the holes of nine, which were mostly too light."}, "notes": ["A carrier's mass is the harmonic mean over directions.", "The distance to the next band is the least at one k-point, among the states within 0.1 eV of the edge.", "Spin–orbit coupling on its heavy atoms can change the masses markedly.", "The remaining notes are on the crystal's structure and ground state.", "The ground state's two gaps alone don't show whether spin–orbit coupling has inverted the bands.", "r²SCAN+rVV10 puts Cu's and Ag's filled d levels too high, so such a compound's gap is typically 0.6 to 1.1 eV too narrow, and can close.", "With spin–orbit coupling a gap in r²SCAN+rVV10 is usually too narrow, unless the bands are inverted, so it needn't be nearer the real one than the gap without."], "values": {"electron_mass_mₑ": 0.075, "electron_masses_by_direction_mₑ": {"at 2° from a": 0.067, "at 2° from the normal to the ab plane": 0.077, "along b": 0.081}, "electron_density_of_states_mass_mₑ": 0.068, "effective_density_of_conduction_states_at_300_K_per_cm3": 4.4e+17, "conduction_bottom_at": "Γ", "distance_to_the_next_conduction_band_eV": 1.75, "hole_mass_mₑ": 0.49, "hole_masses_by_direction_mₑ": {"at 2° from a": 0.33, "along b": 0.63, "at 2° from the normal to the ab plane": 0.68}, "hole_density_of_states_mass_mₑ": 0.59, "effective_density_of_valence_states_at_300_K_per_cm3": 1.1e+19, "valence_top_at": "Γ", "distance_to_the_next_valence_band_eV": 0.04}, "structure": {"cell": {"a": 13.973, "b": 6.412, "c": 6.362, "beta": 116.46}, "sites": [["Ag", "4c", 0.1181, 0, 0.8545], ["In", "4c", 0.1224, 0.4795, 0.381], ["Te", "2a", 0, 0.7389, 0], ["Te", "4c", 0.2502, 0.7359, 0.7578], ["Se", "2b", 0, 0.2462, 0.5]], "relaxed_in": "r²SCAN+rVV10", "starting_structure": "a calculated one from the Open Quantum Materials Database"}, "ground_state": {"method": "r²SCAN+rVV10", "program": "dft", "energy_above_hull_meV_per_atom": 6, "magnetic_order": "none"}, "run_times": {"this_property": ["r²SCAN+rVV10 single point with band energies, 6 runs (8 atoms, 96 k-points): from 11 s (bands at 58 k-points) to 26 s (bands at 262 k-points) on 16 vCPUs (AMD EPYC), summing to 1.9 min.", "BoltzTraP2, band interpolation and Boltzmann transport (8 atoms, 4 bands, 762 irreducible k-points): 26 s on 4 vCPUs (Intel Xeon).", "Together these used 31 vCPU-minutes."]}}